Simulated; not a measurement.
{"formula": "Na5I4Cl", "space_group": "I4/mmm", "property": "effective masses", "method": {"name": "r²SCAN+rVV10 without spin–orbit coupling or phonons, as the bare bands' conductivity masses, averaged over each edge's carriers at 300 K", "program": "The DFT code and BoltzTraP2 26.3.1", "known_error": "In our tests against HSE06 with spin–orbit coupling, r²SCAN's mean masses were 8% off for the electrons of 12 semiconductors and 13% off for the holes of nine, which were mostly too light."}, "notes": ["A carrier's mass is the harmonic mean over directions.", "The distance to the next band is the least at one k-point, among the states within 0.1 eV of the edge.", "Spin–orbit coupling on its heavy atoms can change the masses markedly.", "Spin–orbit coupling splits a degenerate valence top, and can make the holes' density-of-states mass lighter.", "Values are capped at 50 mₑ. A heavier mass is only rough, and the interpolation's noise can make it far too light.", "The remaining notes are on the crystal's structure and ground state.", "The gap of a halide in r²SCAN+rVV10 is typically 25 to 35% too narrow, by our tests.", "With spin–orbit coupling a gap in r²SCAN+rVV10 is usually too narrow, so it needn't be nearer the real one than the gap without."], "values": {"electron_mass_mₑ": 0.33, "electron_density_of_states_mass_mₑ": 0.32, "effective_density_of_conduction_states_at_300_K_per_cm3": 4.5e+18, "conduction_bottom_at": "Γ", "distance_to_the_next_conduction_band_eV": 0.89, "hole_mass_mₑ": 2.0, "hole_masses_by_direction_mₑ": {"in the ab plane": 1.3, "along c": "over 50"}, "hole_density_of_states_mass_mₑ": 5.3, "effective_density_of_valence_states_at_300_K_per_cm3": 3.1e+20, "valence_top_at": "Γ", "distance_to_the_next_valence_band_eV": 0.0}, "structure": {"cell": {"a": 4.446, "c": 31.174}, "sites": [["Na", "2a", 0, 0, 0], ["Na", "4e", 0, 0, 0.2005], ["Na", "4e", 0, 0, 0.4102], ["I", "4e", 0, 0, 0.0971], ["I", "4e", 0, 0, 0.3029], ["Cl", "2b", 0, 0, 0.5]], "relaxed_in": "r²SCAN+rVV10", "starting_structure": "a calculated one from the Alexandria database"}, "ground_state": {"method": "r²SCAN+rVV10", "program": "dft", "energy_above_hull_meV_per_atom": 29, "magnetic_order": "none"}, "notes_on_the_results": {"notes": ["Holes, whose edge lies at Γ: 1.32 mₑ in the ab plane and 51 along c, with a harmonic mean of 1.96. Their density-of-states mass, with all bands and valleys, is 5.32 mₑ. Two bands meet at the edge, to within 5 meV."]}, "run_times": {"this_property": ["r²SCAN+rVV10 single point with band energies (10 atoms, 25 k-points, bands at 30 k-points): 20 s on 4 vCPUs (Intel Xeon).", "r²SCAN+rVV10 single point with band energies, 4 runs (10 atoms, 25 k-points): from 6 s (bands at 182 k-points) to 17 s (bands at 320 k-points) on 16 vCPUs, summing to 46 s.", "BoltzTraP2, band interpolation and Boltzmann transport (10 atoms, 7 bands, 273 irreducible k-points): 4 s on 4 vCPUs (AMD EPYC).", "Together these used 14 vCPU-minutes."]}}